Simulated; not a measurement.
{"formula": "ZnBe2Te3", "space_group": "Cc", "property": "Bader charges", "method": {"name": "r²SCAN, with Bader's analysis of the density", "program": "our DFT code", "known_error": "In our tests on over 100 crystals, our DFT code's and VASP's mean charges of an element differed by 0.01 e in the median, and by about 0.3 e at most, in perchlorates, where our DFT code's match a calculation with all the electrons."}, "notes": ["Sites are numbered by element in the order of the structure's list, and are given only where an element's atoms differ by 0.05 e or more.", "A Bader charge is not an oxidation state: in a salt it's usually smaller, and in an alloy it also counts how the atoms share the space.", "Our own script averages the atoms' charges, and gives any maximum of the density on a bond between two like atoms of a non-metal or metalloid to those atoms.", "The values leave out spin–orbit coupling.", "The remaining notes are on the crystal's structure and ground state.", "The gap in r²SCAN is typically 20 to 30% too narrow, by our tests.", "With spin–orbit coupling a gap in r²SCAN is usually too narrow, so it needn't be nearer the real one than the gap without."], "values": {"mean_charges_e": {"Zn": 0.58, "Be": 1.55, "Te": -1.23}, "charges_of_unlike_sites_e": {"Te1": -1.3, "Te2": -1.3, "Te3": -1.08}, "mean_basin_volumes_Å3": {"Zn": 16.5, "Be": 3.1, "Te": 41.4}}, "structure": {"cell": {"a": 7.108, "b": 12.336, "c": 7.1, "beta": 109.23}, "sites": [["Zn", "4a", 0, 0.0858, 0], ["Be", "4a", 0.0001, 0.4168, 0.0008], ["Be", "4a", 0.0013, 0.2537, 0.5013], ["Te", "4a", 0.1082, 0.4181, 0.3688], ["Te", "4a", 0.1329, 0.26, 0.8704], ["Te", "4a", 0.1369, 0.0931, 0.39]], "relaxed_in": "r²SCAN", "starting_structure": "a calculated one from the Alexandria database"}, "ground_state": {"method": "r²SCAN", "program": "our DFT code", "energy_above_hull_meV_per_atom": 10, "magnetic_order": "none"}, "run_times": {"this_property": ["Our DFT code, r²SCAN single point with Bader charges (12 atoms, 135 k-points): 29 s on 4 vCPUs (AMD EPYC)."]}}